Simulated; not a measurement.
{"step": "Ru(cod)(CO)* → Ru(cod)* + CO*", "abbreviations": {"cod": "1,5-cyclooctadiene, C8H12"}, "face": "Ru(0001)", "about": "Part of a network of reactions for the thermal atomic layer deposition of Ru on itself. The slab was cut from the crystal at rev-vdW-DF2's lattice (a = 2.711, c = 4.276 Å), and is 6.4 Å thick, with its lowest 50% of atoms held. In rev-vdW-DF2's tests of this slab with Cl, CO and an adatom, a finer k-mesh than the energies' moved an energy of adsorption by up to 0.01 eV (0.5%), a wider cell (where the site was the same) by 0.01 eV (0.6%), and more held layers by 0.07 eV (3.3%), where the percentages are of those energies' mean size.", "method": "Plane-wave PAW DFT in our DFT code. rev-vdW-DF2 made the structures and vibrations, from starts that learned potentials proposed, and r²SCAN+rVV10, optB88-vdW and RPBE are single points on those structures. optB88-vdW is close kin to rev-vdW-DF2, so their agreement shows little, and RPBE has no dispersion, so it binds large fragments too weakly. A star marks what is adsorbed. Each fragment is alone in its cell on a clean face, where a film that grows is crowded and rough. Energies are electronic, with no zero-point energy unless they say so. The slab is Ru100, with its lowest 50 atoms held, in a cell of 1.59 nm² by 25 Å, with a dipole correction. Its k-mesh is 2×2 shifted for structures and 3×3 shifted for energies, which are extrapolated from a Gaussian smearing of 0.2 eV. Each energy had a search for lower electronic states. rev-vdW-DF2's also tested for a magnet, and the other methods have spin only where it found one. Wavenumbers are with the slab held still, so by the reduced mass the stretch of a bond to one of its atoms is too low, by up to about half where that atom is much the lighter. Reactants and products are each at their lowest found, and apart, from runs that aren't among those timed here. Atoms count as bonded within 1.22 times the sum of their covalent radii plus 0.1 Å, and hollows of different stacking aren't told apart.", "search": "The learned potential PET-MAD began 18 scans and 40 guesses with the bonds half made, and refined the lowest, which it also tried at 24 other places. Another learned potential climbed from 32 copies of the lowest tops. DFT tried 4 of the lowest paths, and a lower one may exist. Moves between sites and conformers are taken to be faster than the step. One calculator jumped between all these structures, which is the likely cause of any warning on its trajectory's energy.", "known_errors": ["Against 15 barriers of small molecules on Ru, Rh, Ir and NiAl, derived from measurements (three are those of functionals that match molecular beams, one of them RPBE), the mean absolute error was 0.41 eV (46% of the mean size) in rev-vdW-DF2, 0.50 (55%) in r²SCAN+rVV10, 0.35 (39%) in optB88-vdW and 0.16 (18%) in RPBE. On average rev-vdW-DF2 put the 7 from the gas 0.56 eV (77%) too low, the 5 splittings on the surface 0.29 eV (31%) too low and the 3 recombinations 0.28 eV (22%) too high. In rev-vdW-DF2, 29 differences between them of over 0.2 eV (0.87 on average) were 58% off, and 86% had the right sign. So rev-vdW-DF2 missed our pass mark (0.2 eV and 25%, with differences under 50% off and 85% right in sign). RPBE met it. Trends between faces are barely tested. No measured case had a halogen, a precursor or a large ligand, or was on Mo or a silicide.", "In all 26 whole reactions that were checked against tabulated enthalpies (of metal halides, carbonyls and RuO₄), all four methods put the way from the gaseous precursor to the film too far uphill, by a mean 1.6 to 1.9 eV a molecule (47% to 57% of the mean size). Their spread doesn't show this error, and how it's shared among the steps is unknown.", "A random 162 steps were searched again on PET-MAD alone, about three times as hard and from another seed. In rev-vdW-DF2 its top was over 0.1 eV lower (about 14% of a typical barrier) in 24, and that much higher in 11. Only 10 of the lower ones were converged saddles that lead to the products, and those were at most 0.5 eV lower.", "As a test of the program alone, VASP made r²SCAN+rVV10 single points on the same structures for 1099 steps of smaller fragments without spin. Its barriers differed from our DFT code's by a mean 0.004 eV (0.6% of their mean size), and by at most 0.03."], "outcome": "The top is a saddle that was converged on DFT's forces, with a negative curvature along its mode. DFT relaxations from its two sides gave the structures before and after it. Those could stop at 0.05 eV/Å, so either may be a shelf and no true minimum.", "top_above_the_reactants_eV": {"rev-vdW-DF2": 0.29, "r²SCAN+rVV10": 0.22, "optB88-vdW": 0.31, "RPBE": 0.53, "range": "0.31 eV, 92% of their mean size (0.09 eV without RPBE)"}, "reaction_energy_eV": {"rev-vdW-DF2": 0.17, "r²SCAN+rVV10": 0.11, "optB88-vdW": 0.15, "RPBE": 0.15, "range": "0.06 eV, 41% of their mean size (0.06 eV without RPBE)", "signs": "agree"}, "rates": {"about": "By transition-state theory, at kT/h over the highest in free energy of the top and the two sides, with no tunnelling, diffusion or count of equivalent paths. Where two fragments meet, a constant is per site, and is to be multiplied by both coverages. The adsorbate's atoms vibrate harmonically on a rigid slab, with imaginary modes and those under 50 cm⁻¹ raised to that, which understates the entropy of what is loosely bound.", "°C": [200, 300, 400], "forward": {"rev-vdW-DF2_zero_point_change_to_the_top_eV": -0.08, "rev-vdW-DF2_prefactor_over_the_top_at_300_°C_per_s": "3.8e+12", "log10_rate_constant_per_s": {"rev-vdW-DF2": [10.3, 10.7, 11.0], "r²SCAN+rVV10": [11.1, 11.4, 11.6], "optB88-vdW": [10.2, 10.6, 10.9], "RPBE": [7.8, 8.7, 9.3], "range": [3.3, 2.7, 2.3], "range_without_RPBE": [0.9, 0.8, 0.7]}}, "backward": {"rev-vdW-DF2_zero_point_change_to_the_top_eV": -0.02, "rev-vdW-DF2_prefactor_over_the_top_at_300_°C_per_s": "4.4e+11", "log10_rate_constant_per_s": {"rev-vdW-DF2": [10.6, 10.8, 10.9], "r²SCAN+rVV10": [10.8, 10.9, 11.0], "optB88-vdW": [10.2, 10.5, 10.6], "RPBE": [7.9, 8.5, 9.0], "range": [2.9, 2.4, 2.0], "range_without_RPBE": [0.6, 0.4, 0.4]}}}, "in_rev-vdW-DF2": {"apart": {"Ru(cod)(CO)*": "Ru to 3 Ru; C to 3 Ru; O to 1 Ru", "Ru(cod)*": "Ru to 3 Ru", "CO*": "C to 1 Ru"}, "along_the_path": {"before": {"eV_against_the_top_on_the_structures_mesh": -0.07, "parting_Ru1–O23_Å": 2.38, "bonded": "Ru to 3 Ru; H to 1 Ru; C to 2 Ru"}, "top": {"eV_against_the_top_on_the_structures_mesh": 0.0, "parting_Ru1–O23_Å": 2.52, "bonded": "Ru to 3 Ru; H to 1 Ru; C to 2 Ru"}, "after": {"eV_against_the_top_on_the_structures_mesh": -0.18, "parting_Ru1–O23_Å": 4.04, "bonded": "Ru to 3 Ru; C to 1 Ru"}}, "at_the_top": {"bonds_to_the_slab_Å": {"Ru1–Ru(s)": [2.47, 2.67, 2.86], "H13–Ru(s)": [1.99], "C22–Ru(s)": [1.89, 2.5]}, "own_bonds_Å": {"Ru1–C2": 2.14, "Ru1–C4": 2.17, "C2–C4": 1.43, "C4–C6": 1.52, "C6–C9": 1.54, "Ru1–C12": 2.1, "C9–C12": 1.51, "C12–H13": 1.15, "Ru1–C14": 2.14, "C12–C14": 1.44, "C14–C16": 1.52, "C2–C19": 1.51, "C16–C19": 1.54, "C22–O23": 1.19}, "bader_charge_e": -0.17, "bader_charges_e": {"Ru1": 0.49, "C2": -0.12, "C4": -0.11, "C6": 0.05, "C9": 0.05, "C12": -0.17, "C14": -0.1, "C16": 0.05, "C19": 0.06, "C22": 0.68, "O23": -1.13}, "work_function_eV": {"clean": 5.29, "with_it": 4.54}, "d_band_centre_of_the_bonded_atoms_when_clean_eV": -1.46, "largest_move_of_a_slab_atom_Å": 0.11, "wavenumbers_cm-1": "87i 39 59 71 91 101 113 123 174 203 241 265 277 310 361 369 378 432 444 470 485 547 651 667 754 769 778 820 836 852 854 930 939 961 985 1019 1058 1083 1101 1135 1161 1170 1205 1213 1245 1261 1281 1303 1316 1336 1363 1386 1410 1424 1432 1450 1718 2321 2615 2900 2910 2931 2946 2963 2973 2991 2996 3008 3017", "structure_Å": "Ru1 0.00 0.00 2.13; C2 0.53 -1.02 3.93; H3 0.19 -2.05 3.84; C4 1.73 -0.70 3.23; H5 2.22 -1.53 2.72; C6 2.67 0.44 3.62; H7 3.69 0.19 3.29; H8 2.71 0.53 4.72; C9 2.28 1.80 3.00; H10 2.54 2.65 3.66; H11 2.93 1.97 2.10; C12 0.82 1.88 2.59; H13 0.62 2.78 1.90; C14 -0.25 1.62 3.50; H15 -1.21 2.09 3.27; C16 -0.02 1.25 4.96; H17 0.93 1.69 5.30; H18 -0.81 1.69 5.58; C19 -0.01 -0.28 5.15; H20 0.57 -0.55 6.05; H21 -1.04 -0.63 5.31; C22 -2.88 -0.41 1.74; O23 -2.39 -0.41 2.83; Ru(s) 1.61 -0.39 0.04; Ru(s) 0.25 2.00 0.11; Ru(s) -1.12 -0.39 -0.03; Ru(s) -3.82 -0.35 0.11"}}, "notes": ["Whatever has over nine atoms other than H is in a wider cell than the rest. Each energy is taken against its own cell's clean slab."], "run_times": ["a search for a fragment's poses with the learned potential PET-MAD (123 atoms): 1,170 s on 16 vCPUs (AMD EPYC).", "a search for a step's saddles with the learned potential PET-MAD (123 atoms): 1,581 s on 16 vCPUs (AMD EPYC).", "rev-vdW-DF2 search for a saddle and its ends in our DFT code, with the learned potential PET-MAD choosing the steps, 2 runs (123 atoms): 2,064 to 2,531 s each on 16 vCPUs (AMD EPYC, Intel Xeon).", "rev-vdW-DF2 relaxation of a slab in our DFT code (100 atoms): 82 s on 16 vCPUs (AMD EPYC).", "rev-vdW-DF2 single point on a slab in our DFT code, with a search for lower electronic states, 2 runs (100 atoms): 47 to 779 s each on 16 vCPUs (AMD EPYC).", "r²SCAN+rVV10 single point on a slab in our DFT code, with a search for lower electronic states, 2 runs (100 to 123 atoms): 266 to 359 s each on 16 vCPUs (AMD EPYC).", "optB88-vdW single point on a slab in our DFT code, with a search for lower electronic states, 2 runs (100 to 123 atoms): 78 to 213 s each on 16 vCPUs (AMD EPYC, Intel Xeon).", "RPBE single point on a slab in our DFT code, with a search for lower electronic states, 2 runs (100 to 123 atoms): 54 to 112 s each on 16 vCPUs (AMD EPYC).", "searches for saddles and their ends with a learned potential, and not DFT (123 atoms): 17 s on one shared H100.", "a run of our DFT code that needed more memory (123 atoms): 879 s on 16 vCPUs (AMD EPYC).", "rev-vdW-DF2 single point on a slab in our DFT code, with a search for lower electronic states (123 atoms): 585 s on 32 vCPUs (Intel Xeon).", "rev-vdW-DF2 force constants of an adsorbate by finite differences in our DFT code, 4 runs (123 atoms): 1,077 to 1,547 s each on 16 vCPUs (AMD EPYC)."]}